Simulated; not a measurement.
{"formula": "MgZrCoRh", "space_group": "F-43m", "property": "optical response and colour of a metal", "method": {"name": "r²SCAN", "program": "dft", "known_error": "In our tests on 21 metals, its reflectance near 633 nm missed the measured one by 4 percentage points in the median, but by 19 to 28 in copper, TiN and AuAl₂, and in an earlier test by 38 in VN."}, "notes": ["The spectrum is that of independent particles, without local fields or spin–orbit coupling. The free electrons' damping isn't calculated, but taken as 0.1 eV. The transitions between bands are smeared by 0.1 eV, and their lifetimes, which would smooth peaks and dips, are left out.", "A reflectance is a flat surface's at normal incidence, and the colour is that of its mirror reflection in daylight. They and ε are means over polarisations. The film is free-standing and has that mean ε, and the sunlight is AM1.5G. The sphere is far smaller than the wavelength, and a value for a range is a mean over photon energy. The dip is the lowest clear local minimum from 390 to 750 nm, and its place is only rough.", "These are the figures of the magnetic order that is given, and can change much with that order. The plasma energy and colour can be far off if the moments are false. Its magnetic order, with its orbitals, has less symmetry than the structure, and so adds to any difference between polarisations. Domains, or warmth, would average that part out.", "The lowest plasmon is taken as the first energy at which ε₁ rises through zero with an ε₂ under 2, or under 5 if that zero is sharp. The strongest peak of energy loss can lie far higher. Over 8 eV ε₁ often grazes zero, so the plasmon can be many eV wide, and another zero could have counted. Its energy hasn't been tested against measurement.", "The remaining notes are on the crystal's structure and ground state.", "r²SCAN puts the magnetic metals Cr, Fe and Co too low in energy beside many of their compounds, so one that has been made can seem unstable, most of all where that element is among its competing phases.", "r²SCAN can give a metal moments that are too large, or that the real one lacks, and can choose the wrong order."], "caution": "The crystal's structure or ground state is in some doubt; see the notes after the results.", "values": {"unscreened_plasma_energy_of_free_electrons_eV": 3.94, "lowest_plasmon_eV": 14.02, "interband_onset_eV": null, "reflectance_percent": {"450 nm": 44, "550 nm": 51, "633 nm": 55, "650 nm": 54}, "permittivity_at_633_nm": {"ε1": 2.2, "ε2": 23}, "dip_in_reflectance": {"wavelength_nm": 450, "reflectance_percent": 44}, "interband_ε2": {"0.5 eV": 45, "0.75 eV": 29, "1 eV": 20, "1.25 eV": 21, "1.5 eV": 23, "2 eV": 22, "3 eV": 16, "5 eV": 9.4}, "colour_CIELAB": {"L*": 77, "a*": 2, "b*": 7, "C*": 7}, "sunlight_absorbed_by_an_opaque_piece_percent": 46, "daylight_through_a_10_nm_film_percent": 25, "width_of_hyperbolic_range_eV": null, "absorption_of_a_small_sphere_in_water_um2_per_um3": {"400 to 700 nm": 14, "700 to 1350 nm": 5.6}, "mean_interband_ε2_from_800_to_2500_nm": 25}, "structure": {"cell": {"a": 6.303}, "sites": [["Mg", "4a", 0, 0, 0], ["Zr", "4b", 0.5, 0.5, 0.5], ["Co", "4c", 0.25, 0.25, 0.25], ["Rh", "4d", 0.75, 0.75, 0.75]], "relaxed_in": "r²SCAN", "starting_structure": "a calculated one from the Alexandria database"}, "ground_state": {"method": "r²SCAN", "program": "dft", "energy_above_hull_meV_per_atom": 62, "magnetic_order": "antiferromagnetic"}, "notes_on_the_results": {"notes": ["The free electrons' plasma energy is 3.94 eV (4.1 along a, 4.1 along b and 3.7 along c). The mean ε₁ first rises through zero at 1.04 eV, but with an ε₂ of 21 that is too damped to count as a plasmon. The lowest zero that is sharp, or has little loss, is the plasmon at 14.02 eV.", "Up to 8 eV, the mean ε₂ of the transitions between bands has a local peak of 18 at 3.4 eV. It is already over 1 at 0.3 eV, the lowest energy that is looked at, so no onset is given. A clear window, in which it stays under 1 just above the plasmon, is looked for only where the plasmon lies under 5 eV.", "The absorption of a small sphere of it in water has no strong, clear peak between 0.5 and 5 eV, but rises to 57 μm² per μm³ by 5 eV. The sphere's plasmon needs ε₁ near −3.5 and a small ε₂.", "From 2.06 eV to 2.28 eV, ε₁ is negative for one polarisation and positive for another, and that is the widest of several such stretches. But to count as hyperbolic it has to be larger in size than ε₂ in both, and no such range is 0.05 eV wide. Within that stretch it comes nearest at 2.09 eV, where ε is −0.69 + 22i along c and 0.57 + 20i along b.", "The order of its spins splits polarisations that the structure makes alike, so its contrast between polarisations and any hyperbolic range may owe something to that order, and aren't given as values.", "The remaining notes are on the crystal's structure and ground state.", "In its magnetic order, a distortion strains the crystal by up to 0.6%, which is averaged out in the structure that is given."]}, "run_times": {"this_property": ["r²SCAN single point with independent-particle optics (8 atoms, 1,728 k-points, 126 bands, k·p interpolation between the k-points, spin-polarised): 3.2 min on 16 vCPUs (Intel Xeon)."]}}